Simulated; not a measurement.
{"formula": "AgCd2(PO4)2", "space_group": "P-1", "property": "refractive index and optical absorption", "method": {"name": "r²SCAN by independent particles, moved to HSE06's gap, without excitons, local fields, phonons or spin–orbit coupling", "program": "dft", "known_error": "We have no test on magnets, and in our tests on 54 other crystals with direct gaps over 1.2 eV, it missed the refractive index measured below the gap by 3% on average."}, "notes": ["The onsets share the error of HSE06's gap. We have no test on such magnets, and in our tests on 44 magnetic insulators of 3d metals HSE06 missed the measured gap by 0.7 eV on average.", "The remaining notes are on the crystal's structure and ground state.", "r²SCAN can choose the wrong magnetic order, or give one to a crystal that really has none."], "caution": "Some of these results are doubtful; see the notes after them.", "structure": {"cell": {"a": 5.011, "b": 5.698, "c": 6.777, "alpha": 75.27, "beta": 85.8, "gamma": 68.2}, "sites": [["Ag", "1a", 0, 0, 0], ["Cd", "2i", 0.2951, 0.2737, 0.3121], ["P", "2i", 0.3666, 0.335, 0.7807], ["O", "2i", 0.1817, 0.6129, 0.6725], ["O", "2i", 0.2433, 0.2383, 0.9891], ["O", "2i", 0.3333, 0.6627, 0.1768], ["O", "2i", 0.3923, 0.1431, 0.6488]], "relaxed_in": "r²SCAN", "starting_structure": "a calculated one from the Open Quantum Materials Database"}, "values": {"refractive_index_at_long_wavelengths": 1.86, "electronic_permittivity": 3.46, "refractive_index_at_589_nm": 2.0, "refractive_index_at_589_nm_by_polarisation": {"at 19° from c": 1.75, "at 19° from b": 2.08, "at 36° from a": 2.14}, "birefringence_at_long_wavelengths": 0.26, "birefringence_at_589_nm": 0.393, "abbe_number": null, "onset_of_direct_absorption_at_1_per_μm_eV": 2.27, "onset_above_band_gap_eV": 0.07, "onset_of_direct_absorption_at_10_per_μm_eV": 2.98, "direct_absorption_at_589_nm_per_μm": 0, "efficiency_of_an_ideal_solar_cell_0.5_μm_thick_by_direct_absorption_percent": 7.7}, "ground_state": {"method": "r²SCAN", "program": "dft", "energy_above_hull_meV_per_atom": 3, "magnetic_order": "antiferromagnetic"}, "notes_on_the_results": {"notes": ["Every transition is moved up by 1.30 eV, which makes the least direct gap 2.27 eV, as in HSE06. The band gap in HSE06 is 2.19 eV, and without phonons nothing is absorbed between the two.", "The transition across r²SCAN's least direct gap is forbidden or nearly so: its Kane energy 2|p|²/m is under 0.01 eV. No transition at that point up to 3.0 eV higher has a mean Kane energy of 1 eV.", "The polarisations' onsets lie close together: their spread, from where one reaches 1 per μm to where all do, is 0.05 eV.", "Up to 9 eV, the mean ε₂, smoothed by 0.1 eV, has peaks of 3.0 at 3.3 eV, 1.1 at 4.6 eV, 0.62 at 5.8 eV and 1.6 at 8.0 eV.", "The mean index rises by 0.0366 from 656 to 486 nm, for an Abbe number of 27.4, which doesn't count, since the crystal absorbs at or near those wavelengths.", "Sunlight (AM1.5G) offers 10.7 mA/cm² above the band gap of 2.19 eV, of which a film 500 nm thick on a mirror, with no reflection at its front, absorbs 4.5 by direct transitions. With only the radiative loss of a perfect absorber with that gap, a film's efficiency would be 7.7%. That is as uncertain as the absorption near the edge.", "The shift exceeds the gap that it corrects, so the strength of the absorption near the edge is uncertain. Where that absorption is strong, the index is uncertain too, even at long wavelengths. In a magnet one shift for all transitions is crude, and those within an ion's own shell, which colour many such crystals, are missing. Local fields, which are strong in a molecule or a molecular ion, would lower the index most along its bonds, and can halve the birefringence.", "The remaining notes are on the crystal's structure and ground state.", "Without a U, the gap in r²SCAN of a compound with moments on an open d shell can be several times too narrow."]}, "run_times": {"this_property": ["HSE06 single point with band energies (26 atoms, 24 k-points, bands at 9 k-points, spin-polarised): 95 s on 16 vCPUs (Intel Xeon).", "r²SCAN single point with independent-particle optics (26 atoms, 120 k-points, 193 bands, k·p interpolation between the k-points, spin-polarised): 3.4 min on 16 vCPUs (Intel Xeon).", "r²SCAN single point with independent-particle optics (26 atoms, 120 k-points, 1 k-point for the optics, 34 empty bands, spin-polarised): 39 s on 16 vCPUs (AMD EPYC).", "Together these used 90 vCPU-minutes."]}}